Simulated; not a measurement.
{"formula": "Mg(AsF6)2", "space_group": "P-1", "property": "lattice thermal conductivity", "of": {"temperature_K": 300}, "method": {"name": "the phonons' Boltzmann equation with three-phonon, four-phonon and isotope scattering, and wave-like tunnelling between branches, on forces from r²SCAN+rVV10", "program": "The DFT code, phono3py 4.13 and FourPhonon 1.3, with our own scripts for the force constants", "known_error": "In our test of r²SCAN+rVV10 near 300 K on 14 crystals of layers or chains, and none of molecules, it was typically a factor of 1.4 from the measured value, and mostly too high."}, "notes": ["The crystal is taken as perfectly ordered, and any mixing of its elements on one kind of site, as in a solid solution, would usually lower the conductivity, and greatly if their masses differ widely.", "The conductivity is a mean over directions, for the perfect lattice as it is at 0 K, whether or not that survives to this temperature.", "The force constants were fitted to the forces in 142 randomly displaced supercells, with Born charges found by perturbation theory with r²SCAN.", "The strongest bonds set the cubic forces' share, which says little of a loosely held atom.", "The carriers' medians are weighted by the heat that each mode carries, and that of the free path needn't be the product of the other two. These medians follow whichever modes still carry the heat, so more scattering can raise them.", "Branches are counted from the lowest at each wavevector.", "The phonons' mesh has 495 wavevectors, and a listed mode's share of the heat is that of all its equivalent wavevectors together. The modes nearest Γ also stand for the longer waves that the mesh misses, so their shares, and those of the lowest frequencies, depend on the mesh. The four-phonon rates are sampled at random, so the lifetime and share of a mode that is scattered mostly that way can be far off.", "Tunnelling between branches is in the conductivity, and is left out of the shares of the heat and of the medians.", "An element's sites are numbered in the order in which the structure lists them.", "Wavevectors q are in the reciprocal axes of the conventional cell.", "The remaining notes are on the crystal's structure and ground state.", "The gap of a halide in r²SCAN+rVV10 is typically 25 to 35% too narrow, by our tests."], "caution": "Some of these results are doubtful; see the notes after them.", "values": {"conductivity_W_per_m_K": 1.8, "conductivity_by_axis_W_per_m_K": {"a": null, "b": null, "c": null}, "principal_conductivities_W_per_m_K": [null, null, 2.5], "isotopically_pure_conductivity_W_per_m_K": 1.8, "conductivity_in_100_nm_grains_W_per_m_K": 1.6, "frequency_below_which_heat_is_carried_in_100_nm_grains_cm-1": {"50%": 55, "90%": 248}, "percent_of_heat_by_the_lowest_three_branches_in_100_nm_grains": 78, "lattice_thermal_diffusivity_mm2_per_s": 0.67, "isochoric_heat_capacity_MJ_per_m3_K": 2.7, "heat_carriers": {"median_free_path_nm": 12, "median_speed_km_per_s": 2.1, "median_lifetime_ps": 5.2, "percent_of_heat_capacity_that_carries_half_the_heat": 1.1}, "frequency_below_which_heat_is_carried_cm-1": {"50%": 50, "90%": 147}, "percent_of_heat_by_frequency_cm-1": {"0 to 50": 50, "50 to 100": 37, "100 to 150": 3, "150 to 200": 1, "200 to 250": 1, "250 to 300": 1, "300 to 350": 1, "350 to 400": 2, "over 400": 3}, "percent_of_heat_by_branch": {"1": 22, "2": 29, "3": 30, "4": 3, "5": 2, "6": 1, "7 to 45": 13}, "modes_that_carry_the_most_heat": [{"branch": 3, "at": "q = (0, 1/9, 0)", "equivalent_wavevectors": 2, "frequency_cm-1": 38, "speed_km_per_s": 4.3, "lifetime_ps": 16, "percent_of_heat": 3.4}, {"branch": 3, "at": "q = (1/11, 1/9, 0)", "equivalent_wavevectors": 2, "frequency_cm-1": 33, "speed_km_per_s": 4.1, "lifetime_ps": 12, "percent_of_heat": 2.3}, {"branch": 3, "at": "q = (1/11, 0, 0)", "equivalent_wavevectors": 2, "frequency_cm-1": 28, "speed_km_per_s": 3.9, "lifetime_ps": 13, "percent_of_heat": 2.0}, {"branch": 2, "at": "q = (1/11, 0, 0)", "equivalent_wavevectors": 2, "frequency_cm-1": 16, "speed_km_per_s": 2.3, "lifetime_ps": 32, "percent_of_heat": 1.7}, {"branch": 3, "at": "q = (0, 1/9, 1/5)", "equivalent_wavevectors": 2, "frequency_cm-1": 42, "speed_km_per_s": 4.2, "lifetime_ps": 8.0, "percent_of_heat": 1.6}, {"branch": 2, "at": "q = (1/11, 1/9, 0)", "equivalent_wavevectors": 2, "frequency_cm-1": 20, "speed_km_per_s": 2.6, "lifetime_ps": 16, "percent_of_heat": 1.2}, {"branch": 1, "at": "q = (1/11, 1/9, 0)", "equivalent_wavevectors": 2, "frequency_cm-1": 16, "speed_km_per_s": 2.2, "lifetime_ps": 24, "percent_of_heat": 1.2}, {"branch": 2, "at": "q = (0, 1/9, 0)", "equivalent_wavevectors": 2, "frequency_cm-1": 22, "speed_km_per_s": 2.6, "lifetime_ps": 16, "percent_of_heat": 1.2}], "heat_capacity_weighted_anharmonic_linewidth_percent_of_frequency": 2.9, "cubic_forces_at_classical_thermal_displacements_percent_of_harmonic": 15, "four_phonon_percent_of_heat_carrying_phonons_scattering": 22, "tunnelling_percent_of_conductivity": 14}, "structure": {"cell": {"a": 4.818, "b": 5.165, "c": 8.346, "alpha": 74.37, "beta": 89.49, "gamma": 62.41}, "sites": [["Mg", "1a", 0, 0, 0], ["As", "2i", 0.2638, 0.5054, 0.7395], ["F", "2i", 0.0197, 0.2743, 0.427], ["F", "2i", 0.0168, 0.7229, 0.8689], ["F", "2i", 0.0825, 0.2668, 0.8056], ["F", "2i", 0.4407, 0.7292, 0.7091], ["F", "2i", 0.4651, 0.7361, 0.0679], ["F", "2i", 0.4865, 0.7393, 0.3595]], "relaxed_in": "r²SCAN+rVV10", "starting_structure": "a guess, made by putting other elements into another crystal's structure, and relaxing or resizing it with learned potentials"}, "ground_state": {"method": "r²SCAN+rVV10", "program": "dft", "energy_above_hull_meV_per_atom": 0, "magnetic_order": "none"}, "notes_on_the_results": {"notes": ["The direction of the lowest principal value lies 4° from the normal to a and b.", "The lowest value by direction isn't settled, since much of it is tunnelling between modes, which this method overestimates across weakly bound layers or chains. So only the highest counts as a value.", "The conductivity would be 37% higher without four-phonon scattering, and 1% lower in the relaxation-time approximation.", "Our own correction for the longest sound waves, which phono3py's mesh samples poorly, gives 11% of the conductivity.", "The grains' walls are taken to scatter every phonon. The conductivity in grains includes 0.26 W/(m K) of tunnelling, which was calculated again with the walls' scattering added to the modes' widths.", "Tunnelling isn't calculated again for the mean values without four-phonon scattering and with one isotope of each element, but is held at 0.26 W/(m K).", "By the fitted force constants, the lowest optical mode at Γ is 84 cm⁻¹, with 66% of its kinetic energy on F (19% on F4 and 19% on F1) and 34% on As; and the lowest mode of the waves that double the cell, at q = (0, 0, 1/2), is 29 cm⁻¹, with 56% of its kinetic energy on F (11% on F5 and 11% on F2) and 37% on As. Under 40 cm⁻¹ the fit can be off by tens of cm⁻¹, and can hide a weak instability. A mode can be low because its atoms are heavy, so these shares needn't show which atom is held most loosely.", "A separate calculation of its harmonic spectrum, by frozen waves, found no imaginary mode at its own wavevectors."]}, "run_times": {"this_property": ["Drawing of randomly displaced supercells: 3 s on 4 vCPUs (AMD EPYC).", "r²SCAN+rVV10 single point, 134 runs: from 6 s (45 atoms, 2×2×2 k-mesh) to 13 s (75 atoms, 2×2×2 k-mesh) on 16 vCPUs (AMD EPYC), summing to 19 min.", "r²SCAN+rVV10 single point, 12 runs (45 atoms, 6 k-points): 13 to 16 s each on 4 vCPUs (AMD EPYC), summing to 2.9 min.", "r²SCAN DFPT permittivity and Born charges with their ground state (15 atoms, 60 k-points, further k-points of its own for the field's response): 15 s on 16 vCPUs (AMD EPYC).", "phono3py and FourPhonon, phonon Boltzmann transport with three-phonon scattering and randomly sampled four-phonon processes, after a fit of force constants to given forces (15 atoms, 495 three-phonon q-points): 9.3 min on 16 vCPUs (AMD EPYC).", "Together these used 7.9 vCPU-hours."]}}